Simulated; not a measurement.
{"formula": "Ta2Ni3S8", "space_group": "Pbam", "property": "point defect", "of": {"defect": "interstitial Ni"}, "method": {"name": "r²SCAN supercell at one k-point, searched from several starting structures in PBEsol, corrected for its size, and set against HSE06's band edges", "program": "VASP 6.6.1, with our DFT code for the band edges and the permittivity, and pydefect 0.10.1 for the correction"}, "notes": ["Charges from +4 to −2 were calculated, in a supercell of 78 atoms whose images lie 10.0 Å apart. There, at one mean-value k-point, away from Γ, VASP relaxed 30 defect structures with PBEsol, and then, with r²SCAN, the best at each charge that the defect held. A relaxation stops, often at its first step in the second functional, once it is predicted to gain under 4 meV more in the first or 8 meV in the second, and that gain is counted. One that runs out of steps may have up to 50 meV left. The size correction (after Kumagai and Oba) uses a static permittivity of 12.1 to 17.7 by axis."], "caution": "Some of these results are doubtful; see the notes after them.", "structure": {"cell": {"a": 10.36, "b": 14.264, "c": 3.327}, "sites": [["Ni", "2a", 0, 0, 0], ["Ni", "4g", 0.1484, 0.2681, 0], ["Ta", "4h", 0.1888, 0.8742, 0.5], ["S", "4g", 0.015, 0.8455, 0], ["S", "4g", 0.2122, -0.0002, 0], ["S", "4h", 0.0788, 0.3604, 0.5], ["S", "4h", 0.2321, 0.7086, 0.5]], "relaxed_in": "r²SCAN", "starting_structure": "a measured one from the Crystallography Open Database"}, "values": {"host_band_gap_eV": 1.09, "stable_charges": [1, 0], "further_charges_may_be_stable": true, "transition_levels": [{"charges": "+1/0", "above_valence_band_eV": 0.87, "below_conduction_band_eV": 0.22}], "formation_energy_with_fermi_level_at_valence_band_top_eV": {"+1": -0.09, "0": 0.78, "-1": 2.01}, "formation_energy_with_fermi_level_in_mid_gap_eV": 0.45, "growth_for_these_energies": {"favours_the_defect": "most", "chemical_potentials_from_elements_at_0_K_eV": {"Ni": -0.19}, "in_equilibrium_with": ["solid Ta₂NiS₅ from the Materials Project", "solid Ni₃S₂ from the Materials Project"]}, "opposite_growth": {"chemical_potentials_from_elements_at_0_K_eV": {"Ni": -1.23}, "in_equilibrium_with": ["solid NiS₂ from the Materials Project", "solid TaS₃"], "adds_to_formation_energy_eV": 1.05}, "unpaired_electrons": {"+1": 1, "0": null}}, "ground_state": {"method": "r²SCAN", "program": "our DFT code", "energy_above_hull_meV_per_atom": 0, "magnetic_order": "none"}, "notes_on_the_results": {"notes": ["Aligned by the mean electrostatic potential, HSE06's valence-band top lies 0.41 eV below r²SCAN's, and its conduction-band bottom 0.04 eV below r²SCAN's, whose gap is 0.72 eV with the supercell's settings. These values leave out spin–orbit coupling, which hardly changes the ground state's gap. Unless it is said below, a deep level stays put while those edges move, so its depth changes by that edge's shift.", "No negative state was found to be stable in the gap (though the crossing (0/−1) lies only 0.14 eV inside the conduction band). It isn't clear whether one of its orbitals shifts with a band edge from r²SCAN to HSE06, which leaves its level (+2/+1) unsettled.", "At a charge of +2, with two unpaired electrons and 61% of the atoms' spin on one Ni, it has 5 S at 2.33 to 2.41 Å and 1 Ni at 2.49 Å. At a charge of +1, with one unpaired electron and 67% of the atoms' spin on one Ni, it has 5 S at 2.31 to 2.39 Å and 1 Ni at 2.47 Å. At a charge of 0, it has 5 S at 2.23 to 2.43 Å and 1 Ni at 2.45 Å.", "From its element at 0 K, whatever else that would form, it costs 0.19 eV less.", "At a charge of +2 the defect can capture an electron from the conduction-band bottom, which frees 0.74 eV. Its luminescence isn't settled, since its level (+2/+1) turns on whether one of its orbitals moves with a band edge, which is in doubt, so these numbers are only for information. The atoms then move, by 1.3 amu^½ Å in mass-weighted distance, and give 0.04 eV to phonons, so the emission peaks at 0.70 eV. They relax too little within the cell for the phonons' energy to be told from noise, but by a classical estimate the band is 0.11 eV wide at half its height at 300 K. As it came, that energy is 28 meV, for a Huang–Rhys factor of 1.4, which is only for information. The two states' parabolas cross 3.1 eV up, which is the classical barrier to capture without light. Any error in HSE06's gap passes into these energies.", "Where Ni has a partly filled d or f shell, its levels are less sure, since r²SCAN misplaces such a shell. The spin isn't settled, since with two unpaired electrons the charge of 0 lies only about 0.12 eV higher than with none. This method has missed carriers that trap themselves on low-spin Co in its oxides, so it may miss one on Ni here, and a level near a band edge may in truth be deeper.", "The energy at a charge of +2 turns on whether one of its orbitals shifts with a band edge from r²SCAN to HSE06, so neither that nor its levels are settled. Whether a charge more positive than +1 is stable isn't known, since that turns on an energy that this method can't give.", "These numbers aren't settled, and are only for information. With the Fermi level at the valence-band top, the formation energy came out at −0.44 eV at a charge of +2. Counted from the valence-band top, the runs put the level (+2/+1) at 0.35 eV.", "With the Fermi level less than 0.09 eV above the valence-band top its energy is below zero, so it would form until it had pushed the Fermi level back.", "At a charge of −1, where it isn't stable, the last carriers may be the band's own, which only so small a cell holds near the defect. Only its likeliest places were calculated, so a lower one may have been missed. Only the nearest neighbours are listed, so longer bonds may be left out.", "The remaining notes are on the crystal's structure and ground state.", "At its size, the gap in r²SCAN is typically 20 to 40% too narrow, by our tests, and can be under half the real one."], "on_the_method": {"known_error": "This sort of defect wasn't checked systematically, but donors' levels deeper than 0.1 eV were 0.4 eV from measured ones on average, and anion vacancies' 0.6 eV; formation energies were 0.5 eV off for Schottky and Frenkel pairs, nearly all in halides, and a like calculation of neutral oxygen vacancies was 0.8 eV off."}}, "run_times": {"this_property": ["Our DFT code, HSE06 single point with band energies (26 atoms, 32 k-points, bands at 6 k-points): 5.5 min on 32 vCPUs (AMD EPYC).", "Our DFT code, HSE06 single point (26 atoms, 32 k-points): 3.2 min on 32 vCPUs (AMD EPYC).", "Our DFT code, r²SCAN single point with band energies (26 atoms, 40 k-points, bands at 4 k-points): 34 s on 4 vCPUs (AMD EPYC).", "Our DFT code, r²SCAN DFPT Γ-point phonons, permittivity and Born charges with their ground state (26 atoms, 60 k-points, 144-point k-mesh for the density and further k-points of its own for the field's response): 17 s on one H100 GPU.", "pydefect, finite-size charge corrections, 33 runs: 2 to 4 s each on 4 vCPUs (AMD EPYC), summing to 95 s.", "Its runs, timed or not, include those on the perfect crystal, and any on an element, but not those behind its hull of competing phases."]}}